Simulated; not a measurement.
{"formula": "NdCoGe3", "space_group": "I4mm", "property": "plasma frequency and Fermi velocity", "method": {"name": "r²SCAN", "program": "Our DFT code and BoltzTraP2 26.3.1", "known_error": "In our tests on 28 metals, its plasma frequencies missed the measured ones by 13% in the median and were mostly too high, most of all in the magnets Fe and FeSn, at 1.7 and 2.6 times the measured."}, "notes": ["BoltzTraP2 interpolated the bands from 210 irreducible k-points. The sums over the Fermi surface are at 300 K, without spin–orbit coupling. The plasma frequency is Drude's, unscreened. All electrons are taken to have one mean free path λ, which isn't calculated. Correlations that make electrons heavier are left out.", "The remaining notes are on the crystal's structure and ground state.", "Nd is calculated as trivalent, with its 4f electrons held in the core, so their moment and levels are left out. Its PAW file is pslibrary's, regenerated with an added f projector that was set by agreement with VASP."], "caution": "The crystal's structure or ground state is in some doubt; see the notes after the results.", "structure": {"cell": {"a": 4.297, "c": 9.807}, "sites": [["Nd", "2a", 0, 0, 0], ["Co", "2a", 0, 0, 0.3333], ["Ge", "2a", 0, 0, 0.5647], ["Ge", "4b", 0, 0.5, 0.2409]], "relaxed_in": "r²SCAN", "starting_structure": "a calculated one from the Materials Project"}, "values": {"plasma_frequency_eV": 3.48, "rms_fermi_velocity_1e5_m_per_s": 4.98, "resistivity_times_mean_free_path_1e-16_ohm_m2": 21.3, "lowest_plasma_frequency_eV": 3.43, "highest_plasma_frequency_eV": 3.5, "resistivity_times_mean_free_path_along_best_axis_1e-16_ohm_m2": 19.3, "resistivity_times_mean_free_path_along_worst_axis_1e-16_ohm_m2": 22.4}, "ground_state": {"method": "r²SCAN", "program": "our DFT code", "energy_above_hull_meV_per_atom": 0, "magnetic_order_without_4f_moments": "none"}, "notes_on_the_results": {"notes": ["The plasma frequency is 3.50 eV in the ab plane and 3.43 along c, with a root mean square of 3.48. On their own k-mesh, these sums have 0.34 states per eV and atom at the Fermi level.", "The resistivity times λ is 22.4 × 10⁻¹⁶ Ω m² in the ab plane and 19.3 along c, with a harmonic mean of 21.3.", "The remaining notes are on the crystal's structure and ground state.", "Learned potentials relaxed some other structures of this formula and put them higher, and DFT didn't calculate them, so one may still be lower."]}, "run_times": {"this_property": ["Our DFT code, r²SCAN single point with band energies, 3 runs (5 atoms, 512 k-points): from 16 s (bands at 89 k-points) to 26 s (bands at 320 k-points) on 4 vCPUs (AMD EPYC), summing to 64 s.", "BoltzTraP2, band interpolation and Boltzmann transport, 2 runs (5 atoms, 3 bands): 7 s (210 irreducible k-points) and 8 s (89 irreducible k-points) on 4 vCPUs (AMD EPYC).", "Together these used 5.3 vCPU-minutes."]}}